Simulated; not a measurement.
{"formula": "Zr5Fe4Co", "space_group": "P4/mmm", "property": "plasma frequency and Fermi velocity", "method": {"name": "r²SCAN", "program": "The DFT code and BoltzTraP2 26.3.1", "known_error": "In our tests on 28 metals, its plasma frequencies missed the measured ones by 13% in the median and were mostly too high, most of all in the magnets Fe and FeSn, at 1.7 and 2.6 times the measured."}, "notes": ["BoltzTraP2 interpolated the bands from 2035 irreducible k-points. The sums over the Fermi surface are at 300 K, without spin–orbit coupling. The plasma frequency is Drude's, unscreened. All electrons are taken to have one mean free path λ, which isn't calculated. Correlations that make electrons heavier are left out.", "These are the figures of the magnetic order that is given, and can change much with that order.", "The remaining notes are on the crystal's structure and ground state.", "r²SCAN puts the magnetic metals Cr, Fe and Co too low in energy beside many of their compounds, so one that has been made can seem unstable, most of all where that element is among its competing phases.", "r²SCAN can give a metal moments that are too large, or that the real one lacks, and can choose the wrong order."], "caution": "The crystal's structure or ground state is in some doubt; see the notes after the results.", "structure": {"cell": {"a": 3.179, "c": 16.032}, "sites": [["Zr", "1a", 0, 0, 0], ["Zr", "2g", 0, 0, 0.199], ["Zr", "2g", 0, 0, 0.3979], ["Fe", "2h", 0.5, 0.5, 0.1002], ["Fe", "2h", 0.5, 0.5, 0.3005], ["Co", "1d", 0.5, 0.5, 0.5]], "relaxed_in": "r²SCAN", "starting_structure": "a calculated one from the Alexandria database"}, "values": {"plasma_frequency_eV": 3.27, "rms_fermi_velocity_1e5_m_per_s": 3.65, "resistivity_times_mean_free_path_1e-16_ohm_m2": 18.1, "lowest_plasma_frequency_eV": 2.89, "highest_plasma_frequency_eV": 3.45, "resistivity_times_mean_free_path_along_best_axis_1e-16_ohm_m2": 16.0, "resistivity_times_mean_free_path_along_worst_axis_1e-16_ohm_m2": 24.6}, "ground_state": {"method": "r²SCAN", "program": "dft", "energy_above_hull_meV_per_atom": 97, "magnetic_order": "antiferromagnetic", "kind_of_order_is_decided_in_this_method": false}, "notes_on_the_results": {"notes": ["The plasma frequency is 3.45 eV in the ab plane and 2.89 along c, with a root mean square of 3.27. On their own k-mesh, these sums have 0.50 states per eV and atom at the Fermi level.", "The resistivity times λ is 16.0 × 10⁻¹⁶ Ω m² in the ab plane and 24.6 along c, with a harmonic mean of 18.1.", "The remaining notes are on the crystal's structure and ground state.", "The magnetic order is undecided, since the lowest states are too close to rank with confidence.", "In its magnetic order, a distortion strains the crystal by up to 0.9%, which is averaged out in the structure that is given."]}, "run_times": {"this_property": ["r²SCAN single point with band energies, 21 runs (20 atoms, 256 k-points, spin-polarised): from 77 s (bands at 63 k-points) to 2.5 min (bands at 318 k-points) on 16 vCPUs (AMD EPYC), summing to 39 min.", "BoltzTraP2, band interpolation and Boltzmann transport, 5 runs (20 atoms, 32 bands): from 5 s (63 irreducible k-points) to 43 s (2,035 irreducible k-points) on 4 vCPUs (AMD EPYC), summing to 71 s.", "Together these used 11 vCPU-hours."]}}